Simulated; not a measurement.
{"formula": "KLiB2Br8", "space_group": "R-3", "property": "electric field gradients and quadrupole couplings", "method": {"name": "r²SCAN+rVV10", "program": "dft", "known_error": "In our tests on 74 crystals, 83 quadrupole couplings of various elements lay typically 10% from the measured ones, and within 25% four times in five, though small ones can be far off."}, "notes": ["The gradients are for atoms at rest. Vzz is the tensor's principal value of largest size. A coupling is the size of eQVzz/h, for the isotope's tabulated quadrupole moment Q (Stone, IAEA, INDC(NDS)-0833, 2021). A site's number counts its element's sites in the structure's order.", "The remaining notes are on the crystal's structure and ground state.", "The gap of a halide in r²SCAN+rVV10 is typically 25 to 35% too narrow, by our tests."], "values": {"sites": {"K": {"Vzz_1e21_V_per_m2": 0.083, "asymmetry": 0.0, "isotope": "39K", "quadrupole_coupling_size_MHz": 0.121, "highest_NQR_line_MHz": 0.06}, "Li": {"Vzz_1e21_V_per_m2": -0.01, "asymmetry": 0.0, "isotope": "7Li", "quadrupole_coupling_size_MHz": 0.0095, "highest_NQR_line_MHz": 0.0047}, "B": {"Vzz_1e21_V_per_m2": -0.159, "asymmetry": 0.0, "isotope": "11B", "quadrupole_coupling_size_MHz": 0.156, "highest_NQR_line_MHz": 0.078}, "Br1": {"Vzz_1e21_V_per_m2": 47.9, "asymmetry": 0.0, "Vzz_axis": "along c (towards a neighbouring B)", "isotope": "79Br", "quadrupole_coupling_size_MHz": 357, "highest_NQR_line_MHz": 179}, "Br2": {"Vzz_1e21_V_per_m2": 47.0, "asymmetry": 0.22, "Vzz_axis": "towards a neighbouring B", "isotope": "79Br", "quadrupole_coupling_size_MHz": 351, "highest_NQR_line_MHz": 177}}}, "structure": {"cell": {"a": 6.285, "c": 27.306}, "sites": [["K", "3a", 0, 0, 0], ["Li", "3b", 0, 0, 0.5], ["B", "6c", 0, 0, 0.2509], ["Br", "6c", 0, 0, 0.3246], ["Br", "18f", 0.0089, 0.3107, 0.7727]], "relaxed_in": "r²SCAN+rVV10", "starting_structure": "a calculated one from the Alexandria database"}, "ground_state": {"method": "r²SCAN+rVV10", "program": "dft", "energy_above_hull_meV_per_atom": 17, "magnetic_order": "none"}, "notes_on_the_results": {"notes": ["By Löwdin's projections, Br1's p orbital along the axis of Vzz holds 1.40 electrons, and the two across it 1.92 each on average; Br2's p orbital along the axis of Vzz holds 1.42 electrons, and the two across it 1.92 each on average. These counts move charge from anions to cations, so they compare only between sites with like neighbours, and to about 0.03 electron. In our tests such counts followed large changes of a gradient, but not always those of about 10%."]}, "run_times": {"this_property": ["r²SCAN+rVV10 single point with electric field gradients (12 atoms, 196 k-points): 9 s on 16 vCPUs (Intel Xeon).", "r²SCAN+rVV10 single point (12 atoms, 196 k-points): 19 s on 16 vCPUs (Intel Xeon).", "Together these used 7.5 vCPU-minutes."]}}